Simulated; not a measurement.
{"formula": "NaGdTeS", "space_group": "R3m", "property": "Mössbauer parameters", "of": {"nucleus": "155Gd"}, "method": {"name": "r²SCAN+rVV10", "program": "dft", "known_error": "In our tests its isomer shifts missed 17 measured ones by 0.02 mm/s on average, of a range of 0.7."}, "notes": ["The parameters are for atoms at rest. Velocities are for the γ ray of 86.5 keV. The coupling is eQVzz, for the ground level's tabulated quadrupole moment Q of +1270 mb (Stone, IAEA, INDC(NDS)-0833, 2021).", "The isomer shift is against a source in SmPd₃, from the density at the nucleus by a straight line that is fitted to the measured shifts of 17 sites. Thirteen of those sites are in closely related silicides, and none is in an oxide. In our tests on three metals, Vzz was 0.4 to 1.6 times the measured one.", "Spin–orbit coupling is left out, which can move the gradients at and beside Gd and Te. In our tests it moved some heavy elements' by next to nothing, and Bi's in Bi₂Se₃ by over half.", "The gradients are those of the magnetic state, whose order, uneven filling of the orbitals or slight distortion can give a site a gradient or an asymmetry that the structure's symmetry forbids.", "The remaining notes are on the crystal's structure and ground state.", "The gap in r²SCAN+rVV10 is typically 20 to 30% too narrow, by our tests.", "With spin–orbit coupling a gap in r²SCAN+rVV10 is usually too narrow, so it needn't be nearer the real one than the gap without.", "r²SCAN+rVV10 can choose the wrong magnetic order, or give one to a crystal that really has none."], "structure": {"cell": {"a": 4.206, "c": 21.102}, "sites": [["Na", "3a", 0, 0, 0], ["Gd", "3a", 0, 0, 0.4826], ["Te", "3a", 0, 0, 0.2388], ["S", "3a", 0, 0, 0.7498]], "relaxed_in": "r²SCAN+rVV10", "starting_structure": "a calculated one from the Open Quantum Materials Database"}, "values": {"sites": {"Gd": {"isomer_shift_mm_per_s": 0.53, "quadrupole_coupling_mm_per_s": 1.4, "Vzz_1e21_V_per_m2": 3.17, "asymmetry": 0.01, "Vzz_axis": "along c"}}}, "ground_state": {"method": "r²SCAN+rVV10", "program": "dft", "energy_above_hull_meV_per_atom": 36, "magnetic_order": "antiferromagnetic"}, "notes_on_the_results": {"notes": ["No hyperfine field is given, since in our tests at Eu and Gd its contact part was 3 to 8 times the whole measured field."]}, "run_times": {"this_property": ["r²SCAN+rVV10 single point with electric field gradients (16 atoms, 128 k-points, spin-polarised): 29 s on 16 vCPUs (AMD EPYC)."]}}